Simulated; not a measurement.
{"formula": "Al2O3", "space_group": "Pbcn", "property": "point defect", "of": {"defect": "interstitial H"}, "method": {"name": "HSE06 supercell at one k-point, with the atoms held where r²SCAN left them after a search in PBEsol, and corrected for its size", "program": "VASP 6.6.1, with our DFT code for the band gap and the permittivities, and pydefect 0.10.1 for the correction", "known_error": "Hydrogen's levels were 0.09 eV from measured ones on average in eight semiconductors, though in wide gaps it came out deep where a shallow state is also seen."}, "notes": ["Charges from +1 to −1 were calculated, in a supercell of 80 atoms whose images lie 9.6 Å apart. There, at one mean-value k-point, away from Γ, VASP relaxed 13 defect structures with PBEsol, and then, with r²SCAN, the best at each charge that the defect held. A relaxation stops, often at its first step in the second functional, once it is predicted to gain under 4 meV more in the first or 8 meV in the second, and that gain is counted. One that runs out of steps may have up to 50 meV left. The size correction (after Kumagai and Oba) uses a static permittivity of 9.9 to 13.8 by axis.", "Only its likeliest places were calculated, so a lower one may have been missed. Only the nearest neighbours are listed, so longer bonds may be left out.", "The remaining notes are on the crystal's structure and ground state.", "The gap in r²SCAN is typically 20 to 30% too narrow, by our tests."], "caution": "Some of these results are doubtful; see the notes after them.", "values": {"host_band_gap_eV": 7.49, "stable_charges": [1, -1], "transition_levels": [{"charges": "+1/-1", "above_valence_band_eV": 5.46, "below_conduction_band_eV": 2.03}]}, "structure": {"cell": {"a": 7.018, "b": 4.798, "c": 4.939}, "sites": [["Al", "8d", 0.1093, 0.2479, 0.031], ["O", "4c", 0, 0.9501, 0.25], ["O", "8d", 0.1541, 0.393, 0.3981]], "relaxed_in": "r²SCAN", "starting_structure": "a calculated one from the Materials Project"}, "ground_state": {"method": "r²SCAN", "program": "our DFT code", "energy_above_hull_meV_per_atom": 101, "magnetic_order": "none"}, "notes_on_the_results": {"notes": ["VASP then ran HSE06 on three of the defect's structures and on the perfect cell, with the atoms held. Those are the states that were stable in r²SCAN or might become so, and the hybrid hasn't tested any other charge. The valence-band top is the perfect cell's highest level, moved by r²SCAN's step from its k-point to the true top, and the gap of 7.5 eV is HSE06's by our DFT code.", "As the Fermi level rises through the gap, the defect's charge goes from +1 to −1. (+1/−1) lies 5.46 eV above the valence-band top and 2.03 eV below the conduction-band bottom. It takes more than one electron at once (negative U), and there the charge 0 lies 1.03 eV higher.", "Counting from the valence-band top, the study from r²SCAN's energies, in the same gap, has (+1/−1) at 5.49 eV.", "At a charge of +1, it has 1 O at 1.05 Å. At a charge of −1, it has 2 Al at 1.56 to 1.61 Å.", "HSE06 often makes so wide a gap too narrow, by a few tenths of an eV or, in the widest, by over 2 eV, so levels may lie further from one edge or both than is given, and one just inside the true gap may be missed.", "The remaining notes are on the crystal's structure and ground state.", "The crystal lies 101 meV per atom above another structure of this formula, a measured one (COD 2300448) in space group R-3c."]}, "run_times": {"this_property": ["Our DFT code, r²SCAN single point (20 atoms, 72 k-points): 9 s on 4 vCPUs (Intel Xeon Platinum 8375C).", "Our DFT code, HSE06 single point (20 atoms, 32 k-points): 9 s on 16 vCPUs (AMD EPYC).", "Our DFT code, r²SCAN single point with band energies (20 atoms, 96 k-points, bands at 4 k-points): 6 s on 16 vCPUs (AMD EPYC).", "Our DFT code, r²SCAN DFPT Γ-point phonons, permittivity and Born charges with their ground state (20 atoms, 72 k-points, further k-points of its own for the field's response): 20 s on 16 vCPUs (AMD EPYC).", "pydefect, finite-size charge corrections, 15 runs: 1 to 4 s each on 4 vCPUs (AMD EPYC), summing to 42 s.", "Its runs, timed or not, include those on the perfect crystal, and the semilocal search for the defect's structures."]}}